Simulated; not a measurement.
{"formula": "YPdSb2", "space_group": "P4/nmm", "property": "electric field gradients and quadrupole couplings", "method": {"name": "r²SCAN", "program": "our DFT code", "known_error": "In our tests on 74 crystals, 83 quadrupole couplings of various elements lay typically 10% from the measured ones, and within 25% four times in five, though small ones can be far off."}, "notes": ["The gradients are for atoms at rest. Vzz is the tensor's principal value of largest size. A coupling is the size of eQVzz/h, for the isotope's tabulated quadrupole moment Q (Stone, IAEA, INDC(NDS)-0833, 2021). A site's number counts its element's sites in the structure's order.", "Spin–orbit coupling is left out, which can move the gradients at and beside Sb. In our tests it moved some heavy elements' by next to nothing, and Bi's in Bi₂Se₃ by over half.", "The gradient at Pd is what is left of large parts that cancel. In our repeats of gradients over 0.3 × 10²¹ V/m² that passed our other checks, our DFT code's and VASP's sizes differed by over a quarter at 3 of 36 sites of Pd and 12 of 55 of Pt."], "caution": "Some of these results are doubtful; see the notes after them.", "structure": {"origin_choice": 2, "cell": {"a": 4.426, "c": 9.611}, "sites": [["Y", "2c", 0.25, 0.25, 0.2486], ["Pd", "2a", 0.75, 0.25, 0], ["Sb", "2b", 0.75, 0.25, 0.5], ["Sb", "2c", 0.25, 0.25, 0.8407]], "relaxed_in": "r²SCAN", "starting_structure": "a calculated one from the Alexandria database"}, "values": {"sites": {"Y": {"Vzz_1e21_V_per_m2": -1.7, "asymmetry": 0.0}, "Pd": {"Vzz_1e21_V_per_m2": 3.16, "asymmetry": 0.0, "isotope": "105Pd", "quadrupole_coupling_size_MHz": 50.4, "highest_NQR_line_MHz": 15.1}, "Sb1": {"Vzz_1e21_V_per_m2": -31.1, "asymmetry": 0.0, "Vzz_axis": "along c", "isotope": "121Sb", "quadrupole_coupling_size_MHz": 409, "highest_NQR_line_MHz": 123}, "Sb2": {"Vzz_1e21_V_per_m2": 11.1, "asymmetry": 0.0, "Vzz_axis": "along c", "isotope": "121Sb", "quadrupole_coupling_size_MHz": 146, "highest_NQR_line_MHz": 43.7}}}, "ground_state": {"method": "r²SCAN", "program": "our DFT code", "energy_above_hull_meV_per_atom": 73, "magnetic_order": "none"}, "notes_on_the_results": {"notes": ["By Löwdin's projections, Sb1's p orbital along the axis of Vzz holds 1.36 electrons, and the two across it 1.03 each on average; Sb2's p orbital along the axis of Vzz holds 1.14 electrons, and the two across it 1.24 each on average. These counts move charge from anions to cations, so they compare only between sites with like neighbours, and to about 0.03 electron. In our tests such counts followed large changes of a gradient, but not always those of about 10%.", "At Y and Pd, a coarser mesh of k-points may change the gradient by up to a quarter, or by 0.04 × 10²¹ V/m² where it is small."]}, "run_times": {"this_property": ["Our DFT code, r²SCAN single point with electric field gradients (8 atoms, 2,028 k-points): 12 s on 16 vCPUs (AMD EPYC).", "Our DFT code, r²SCAN single point with electric field gradients (8 atoms, 968 k-points): 20 s on 4 vCPUs (AMD EPYC).", "Our DFT code, r²SCAN single point (8 atoms, 486 k-points): 24 s on 4 vCPUs (AMD EPYC).", "Together these used 6.1 vCPU-minutes."]}}